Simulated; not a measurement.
{"formula": "TiRh", "space_group": "P4/mmm", "property": "magnetic ground state among collinear orders", "method": {"name": "r²SCAN", "program": "dft", "known_error": "On metals with no moment on V to Ni or in an f shell in our tests, it told rightly whether a magnet has a net moment or is an antiferromagnet in 4 of 7, gave moments to 7 of 18 that have no magnetic order, and made weak magnets' moments several times too large."}, "notes": ["The moments are spins alone, and a site's is that within a sphere whose radius is about 0.4 of its atom's shortest bond.", "A real form can lie above another if it is made at high pressure or temperature. DFT can also misrank two forms, as r²SCAN puts rutile above anatase, and hcp Co above bcc."], "caution": "Some of these results are doubtful; see the notes after them.", "values": {"magnetic_order": "antiferromagnetic", "kind_of_order_is_decided_in_this_method": false, "net_moment_μB_per_formula_unit": 0.0, "site_moments_μB": {"Ti": [0.28, -0.28]}, "list_of_orders": [{"order": "the ground state's order (spins opposed in all of the Ti–Ti pairs at 3.39 Å)", "energy_meV_per_magnetic_atom": -3.0}, {"order": "no moments", "energy_meV_per_magnetic_atom": 0}]}, "structure": {"cell": {"a": 2.945, "c": 3.395}, "sites": [["Ti", "1a", 0, 0, 0], ["Rh", "1d", 0.5, 0.5, 0.5]], "relaxed_in": "r²SCAN", "starting_structure": "a calculated one from the Materials Project"}, "ground_state": {"method": "r²SCAN", "program": "dft", "energy_above_hull_meV_per_atom": 24}, "notes_on_the_results": {"notes": ["By their coarse meshes of k-points, the list's energies can be several meV off.", "The crystal lies 24 meV per atom above another structure of this formula, one built by analogy with a form of ZrRh, in space group Cmcm.", "The magnetic order is undecided, since the lowest states are too close to rank with confidence. The values are for one of them. Spins are parallel out to 2.94 Å, and opposed in all of the Ti–Ti pairs at 3.40 Å and in none at 4.16 Å. The spins form alternating (001) layers, 3.4 Å apart. DFT often gives a metal weak moments that the real one lacks, so this one's may not be real.", "This is the lowest state found from seven collinear starts. The list's distances and energies, per Ti, are from rougher runs with fewer k-points, on the structure relaxed from parallel spins. With the two compared states relaxed and with the full k-points, this state lies 2.3 meV per Ti below the state without moments."]}}